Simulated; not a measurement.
{"reaction": "Se(SiMe3)2 → Se(SiMe3) + SiMe3", "what": "Loss of SiMe3 from bis(trimethylsilyl)selenium as a radical, in the gas", "ligands": {"SiMe3": "trimethylsilyl"}, "about": "Each species is calculated as one uncharged molecule in vacuum, in its lowest form found, whatever its form in a real solid, liquid or vapour. Molecules are chosen to fill series, and some have never been made.", "series": ["Loss of SiMe3 from M(SiMe3)2 as a radical, in the gas", "Loss of X from SeX2 as a radical, in the gas", "Loss of SiMe3 from Se(SiMe3)Z as a radical, in the gas"], "method": {"program": "The DFT code, in Gaussian basis sets, with all electrons and scalar relativity (X2C).", "structures": "Shapes, conformers and spins were searched with the learned potential OrbMol-v2. The lowest few of each spin were then relaxed in PBE0-D3(BJ), which also gave the harmonic vibrations. That used x2c-TZVPPall on C and H, and the energies' basis on other atoms.", "energies": "Single points on those structures, each with a search for lower electronic states, in x2c-TZVPPall (quadruple zeta from K on) with added diffuse functions, and with no counterpoise correction. Open shells are unrestricted, and so is a singlet where that lowers it. Each species has the spin that is lowest in ωB97M-V, which is the main method. ωB97M(2) is a double hybrid.", "CCSD(T)": "On restricted Hartree–Fock orbitals, in x2c-TZVPPall, plus MP2's change on going to x2c-QZVPPall with added diffuse functions. Hf to Hg instead have cc-pwCVTZ-PP and cc-pwCVQZ-PP, with core potentials. The valence is correlated, with any shells just under it, and the rest is frozen. It isn't extrapolated to a complete basis.", "thermal_terms": "An ideal gas at 1 bar, of rigid rotors with PBE0-D3(BJ)'s unscaled harmonic vibrations. The entropy of modes under about 100 cm⁻¹ is damped by Grimme's formula. Only one conformer counts, so entropies and free energies of floppy molecules are rough. All the methods share these terms, and the spin–orbit shift.", "charges_and_bond_orders": "Intrinsic charges and spin populations come from the DFT code's own form of intrinsic atomic orbitals, and bond orders are Wiberg–Mayer indices in similar orbitals.", "spin_orbit_coupling": "Only degenerate radicals' first-order lowering is counted, from their PBE0 orbitals, or for a free atom from the DFT code's built-in PBE atom."}, "check_against_measurements": "On 36 measured main-group bond enthalpies (nearly all to H, halogens or alkyls, and none of them to Ga or In), ωB97M-V is off by a mean of 10 kJ/mol (3.1%), and passes the marks that were set beforehand. Its changes between like molecules are 18% off, and 40 of the 40 clear ones have the right sign. The other methods' mean errors are PBE0-D3(BJ) 4.7% on 39, r²SCAN-D4 5.4% on 39, ωB97M(2) 3.3%, CCSD(T) 3.3% on 38. Cases that the two ωB97M functionals were probably fitted to don't count for those.", "check_of_the_search": "Of 139 random reactions that were searched again, with 2.5 times the effort and other random starts, 0 of 263 species and 2 of 32 saddles came out over 4 kJ/mol lower. The largest fall in a barrier was 41 kJ/mol (13%). The reaction enthalpies moved by a mean of 0.1 kJ/mol (0.04%). That leaves out 1 whose repeat hadn't ended.", "products_less_reactants": {"enthalpy_at_298_K_kJ_per_mol": {"ωB97M-V": 347.3, "PBE0-D3(BJ)": 338.6, "r²SCAN-D4": 329.6, "ωB97M(2)": 352.9, "CCSD(T)": 349.3}, "agreement": "The 5 values agree on its sign. They span 23 kJ/mol, or 7% of ωB97M-V's.", "its_parts_kJ_per_mol": {"ωB97M-V electronic energy": 365.6, "spin–orbit shift": -9.9, "PBE0-D3(BJ) zero-point energy": -9.0, "heating to 298 K": 0.6}, "PBE0-D3(BJ)_entropy_at_298_K_J_per_mol_K": 187, "ωB97M-V_Gibbs_energy_at_1_bar_kJ_per_mol": {"298 K": 292, "500 K": 252, "700 K": 213}, "D3(BJ)_dispersion's_part_of_PBE0's_value_kJ_per_mol": 22.3}, "the_broken_bond_in_PBE0-D3(BJ)": {"ligand": "SiMe3", "distances_Å": {"Se–Si": 2.29}, "bond_order": 0.94, "relaxed_force_constant_N_per_m": 187, "ligand's_intrinsic_charge_e": 0.22, "ligand's_Bader_charge_e": 0.65, "electronic_energy_to_part_the_unrelaxed_fragments_kJ_per_mol": 357, "their_relaxation_afterwards_kJ_per_mol": {"the rest": -1, "the ligand": 0}}, "ceilings_on_the_rate": {"method": "A rough ceiling, as no path was searched: the equilibrium constant, times the rate at which the two products would rejoin if every collision of hard spheres 5 Å across did so, and at most kT/h. A barrier to rejoining, a change of spin or the need to line up makes the real rate lower, perhaps by powers of ten. It's the forward rate alone, in the high-pressure limit, so a small molecule at a reactor's pressure can be far slower, and a surface far faster. The rates aren't checked against measurements, and an error of 10 kJ/mol changes one 8-fold at 300 °C. The methods share their entropies, whose error can be tenfold too, and isn't in the spread.", "200 °C": {"log10_of_the_rate_per_s": {"ωB97M-V": -18.7, "PBE0-D3(BJ)": -17.7, "r²SCAN-D4": -16.7, "ωB97M(2)": -19.3, "CCSD(T)": -18.9}, "spread_across_methods_in_powers_of_ten": 2.6, "in_ωB97M-V": {"set_by": "the products' parting", "ΔH_kJ_per_mol": 345, "log10_of_the_prefactor_of_exp(−ΔH/RT)_per_s": 19.4}}, "300 °C": {"log10_of_the_rate_per_s": {"ωB97M-V": -12.0, "PBE0-D3(BJ)": -11.2, "r²SCAN-D4": -10.4, "ωB97M(2)": -12.5, "CCSD(T)": -12.2}, "spread_across_methods_in_powers_of_ten": 2.1, "in_ωB97M-V": {"set_by": "the products' parting", "ΔH_kJ_per_mol": 344, "log10_of_the_prefactor_of_exp(−ΔH/RT)_per_s": 19.4}}, "400 °C": {"log10_of_the_rate_per_s": {"ωB97M-V": -7.3, "PBE0-D3(BJ)": -6.6, "r²SCAN-D4": -5.9, "ωB97M(2)": -7.7, "CCSD(T)": -7.5}, "spread_across_methods_in_powers_of_ten": 1.8, "in_ωB97M-V": {"set_by": "the products' parting", "ΔH_kJ_per_mol": 343, "log10_of_the_prefactor_of_exp(−ΔH/RT)_per_s": 19.3}}}, "species": [{"species": "Se(SiMe3)2", "name": "bis(trimethylsilyl)selenium", "formula": "C6H18SeSi2", "spin": "singlet", "starts_relaxed": {"by the learned potential": 32, "by DFT, until clearly higher": 1}, "in_PBE0-D3(BJ)": {"bonds_to_the_centre": [{"ligand": "SiMe3", "count": 2, "distances_Å": {"Se–Si": 2.29}, "bond_order": 0.94, "relaxed_force_constant_N_per_m": 187, "ligand's_intrinsic_charge_e": 0.22}], "angles_degrees": {"Si–Se–Si": [103]}, "centre's_charge_e": {"intrinsic": -0.43, "Bader": -1.29}, "dipole_moment_D": 1.77, "highest_filled_level_eV": -6.39, "orbital_gap_eV": 6.05, "zero_point_energy_kJ_per_mol": 588.7, "entropy_at_298_K_J_per_mol_K": 534, "strongest_harmonic_infrared_bands_[cm⁻¹,km/mol]": [[372, 76], [841, 292], [860, 255], [877, 115], [1271, 140]], "atoms_Å": "Se 0.000 0.000 0.000; C -3.423 0.354 -0.381; Si -1.877 1.311 0.062; C -1.687 2.784 -1.073; C -1.975 1.889 1.837; H -3.423 0.032 -1.423; H -3.530 -0.530 0.250; H -4.300 0.990 -0.230; H -2.553 3.446 -0.981; H -1.600 2.481 -2.117; H -0.793 3.353 -0.813; H -1.065 2.417 2.127; H -2.108 1.046 2.517; H -2.819 2.571 1.967; C -0.802 -0.073 -3.367; Si -0.255 -1.169 -1.952; C 1.448 -1.855 -2.302; C -1.468 -2.575 -1.725; H -0.123 0.772 -3.491; H -1.810 0.317 -3.220; H -0.802 -0.651 -4.296; H 2.169 -1.051 -2.459; H 1.801 -2.468 -1.470; H 1.429 -2.480 -3.198; H -2.469 -2.210 -1.493; H -1.526 -3.175 -2.637; H -1.149 -3.224 -0.908"}}, {"species": "Se(SiMe3)", "name": "(trimethylsilyl)selenium", "formula": "C3H9SeSi", "spin": "doublet", "⟨S²⟩_in_ωB97M-V": 0.753, "starts_relaxed": {"by the learned potential": 16, "by DFT, until clearly higher": 1}, "in_PBE0-D3(BJ)": {"bonds_to_the_centre": [{"ligand": "SiMe3", "count": 1, "distances_Å": {"Se–Si": 2.288}, "bond_order": 0.95, "relaxed_force_constant_N_per_m": 182, "ligand's_intrinsic_charge_e": 0.24}], "centre's_charge_e": {"intrinsic": -0.24, "Bader": -0.68}, "centre's_intrinsic_spin_population": 0.98, "dipole_moment_D": 2.05, "highest_filled_level_eV": -6.47, "orbital_gap_eV": 2.46, "zero_point_energy_kJ_per_mol": 292.3, "entropy_at_298_K_J_per_mol_K": 384, "strongest_harmonic_infrared_bands_[cm⁻¹,km/mol]": [[367, 17], [745, 22], [862, 301], [1267, 58], [3144, 18]], "atoms_Å": "Se 0.000 0.000 0.000; C -1.898 2.102 -1.908; Si -2.041 0.927 -0.462; C -2.686 1.829 1.043; C -3.138 -0.530 -0.891; H -1.531 1.584 -2.795; H -2.874 2.539 -2.140; H -1.209 2.919 -1.684; H -2.783 1.149 1.891; H -3.667 2.264 0.832; H -2.015 2.638 1.334; H -3.217 -1.227 -0.056; H -2.760 -1.071 -1.759; H -4.141 -0.164 -1.127"}}, {"species": "SiMe3", "name": "trimethylsilyl radical", "formula": "C3H9Si", "smiles": "C[Si](C)C", "spin": "doublet", "⟨S²⟩_in_ωB97M-V": 0.751}], "run_times": ["search over shapes, conformers and spins, with the learned potential OrbMol-v2, 3 runs (13 to 27 atoms): 19 to 170 s each on 4 vCPUs (AMD EPYC, Intel Xeon).", "PBE0-D3(BJ) relaxations and vibrations, in the DFT code (27 atoms): 148 s on 16 vCPUs (AMD EPYC).", "single points in four functionals, with PBE0's charges and bond orders, in the DFT code (27 atoms): 105 s on 16 vCPUs (AMD EPYC).", "PBE0-D3(BJ) relaxations and vibrations, in the DFT code, 2 runs (13 to 14 atoms): 36 to 251 s each on 4 vCPUs (AMD EPYC).", "single points in four functionals, with PBE0's charges and bond orders, in the DFT code, 2 runs (13 to 14 atoms): 38 to 210 s each on 4 vCPUs (AMD EPYC).", "CCSD(T) in a triple-zeta basis, and MP2 in a quadruple-zeta one, in the DFT code (27 atoms): 32 s on one H200.", "CCSD(T) in a triple-zeta basis, and MP2 in a quadruple-zeta one, in the DFT code, 2 runs (13 to 14 atoms): 49 to 581 s each on 16 vCPUs (AMD EPYC).", "PBE0-D3(BJ) single points of the two unrelaxed fragments, in the DFT code (14 atoms): 14 s on 8 vCPUs (AMD EPYC)."]}